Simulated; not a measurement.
{"formula": "LaCuO2", "space_group": "R-3m", "property": "the electronic and static permittivities, Born charges and optical vibrations at Γ", "method": {"name": "the dielectric response, starting from the crystal as relaxed in RPBE", "program": "our DFT code", "run_in": "RPBE", "as_run": ["Our DFT code calculated the response to a field and the vibrations at Γ by perturbation theory in RPBE, for the relaxed crystal."], "by_quantity": ["birefringence: RPBE, of the electrons alone, at long wavelengths; in size", "refractive index: RPBE, of the electrons alone, at long wavelengths"], "in_general": "Perturbation theory gives the electronic permittivity and, except in most magnets, the Born charges. Where it can't take the ground state's functional, another stands in. Harmonic vibrations give the ions' part. Against measurements, r²SCAN's electronic permittivity was typically 5% off (HSE06's 2%), at worst 31% high or 66% low, and the top frequency 3%. Across 120 crystals, r²SCAN's static permittivity was typically 4% off below 20, and 21% above. Our DFT code gives the electrons' response and force constants. A repeat uses VASP. Our own scripts take slopes where runs give only forces or Berry phases, impose symmetry and sum rules, find the modes, and apply Gonze and Lee's formulas."}, "notes": ["Our DFT code calculated the response to a field and the vibrations at Γ by perturbation theory in RPBE, for the relaxed crystal."], "structure": {"cell": {"a": 3.896, "c": 17.242}, "sites": [["La", "3a", 0, 0, 0], ["Cu", "3b", 0, 0, 0.5], ["O", "6c", 0, 0, 0.3935]], "relaxed_in": "RPBE", "starting_structure": "a measured one from the Crystallography Open Database"}, "values": {"electronic_permittivity": 4.7, "static_permittivity": 14.5, "refractive_index": 2.168, "birefringence": 0.095, "lowest_optical_vibration_at_Γ_in_cm⁻¹": 105, "highest_vibration_at_Γ_without_the_longitudinal_shift_in_cm⁻¹": 599, "highest_vibration_at_Γ_with_the_longitudinal_shift_in_cm⁻¹": 642}, "notes_on_the_results": {"notes": ["Electronic permittivity ε∞, with the ions held: 4.84 in the plane of a and b and 4.43 along c, with a mean of 4.70. Well below the gap and above the vibrations, the mean gives a refractive index of 2.168, and the birefringence is 0.095, with the lower index for a field along c.", "Born charges in e, as means over directions: La +4.16 (principal values +3.29, +4.59 and +4.59), Cu +0.26 (principal values −0.31, −0.31 and +1.40), O −2.21.", "Static permittivity, with the ions free and the cell held: 17.4 in the plane of a and b and 8.78 along c, with a mean of 14.5. Of the 9.83 that the ions add to the mean, 4.23 comes from the vibration at 252 cm⁻¹ (kinetic energy 86% O), 4.15 from that at 105 cm⁻¹ (65% Cu and 34% La) and 1.01 from that at 186 cm⁻¹ (43% Cu, 41% La and 16% O). The polar vibrations' mean frequency, weighted by what each adds and taken over inverse squares, is 144 cm⁻¹.", "Optical vibrations at Γ, without the longitudinal shift, in cm⁻¹: 105* (×2), 186*, 252* (×2), 274 (×2), 559*, 599. Those marked * are infrared-active. The lowest one's kinetic energy is 65% Cu and 34% La, and the highest one's 100% O. With the field that a long polar wave brings, the highest frequency in any direction is 642 cm⁻¹, and that vibration's kinetic energy is 78% O and 21% Cu."]}, "run_times": {"this_calculation": ["Our DFT code, RPBE DFPT Γ-point phonons, permittivity and Born charges with their ground state (4 atoms, 196 k-points, 196-point k-mesh for the density and further k-points of its own for the field's response): 14 s on 4 vCPUs (AMD EPYC)."]}}